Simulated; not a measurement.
{"formula": "Ca2ZrSnO6", "space_group": "R3", "property": "surface energy and band edges", "of": {"face": "(1 1 -2 0)", "terminations": ["O, with O at 0.13 Å and O at 0.68 Å beneath it as cut", "O, with O at 0.09 Å and O at 0.65 Å beneath it as cut"]}, "method": {"name": "r²SCAN on a slab, with HSE06 for the band edges that are marked so", "program": "dft", "known_error": "In our tests on ten faces, ionisation energies were on average 0.4 eV off in HSE06 and 0.8 in r²SCAN, and up to 1.1 and 1.7 too low (MgO), and seven faces' affinities 0.3 and 0.4 eV off on average, and up to 0.9 and 1.2; the surface energy is untested."}, "notes": ["The band edges are the crystal's own, and leave out the face's states in the gap, which either side may hold.", "The slab's two sides differ, so its energy and stress are their means, and any pair of numbers is in the order of the terminations.", "The slab is bare and stoichiometric. A learned potential (PET-OMat) chose its cut and starting positions, from which r²SCAN relaxed it, with its middle held. A reconstruction may have been missed.", "The values leave out spin–orbit coupling.", "The remaining notes are on the crystal's structure and ground state.", "The gap in r²SCAN is typically 20 to 30% too narrow, by our tests."], "structure": {"cell": {"a": 5.631, "c": 14.148}, "sites": [["Ca", "3a", 0, 0, 0], ["Ca", "3a", 0, 0, 0.4991], ["Zr", "3a", 0, 0, 0.2274], ["Sn", "3a", 0, 0, 0.7259], ["O", "9b", 0.0771, 0.344, 0.799], ["O", "9b", 0.0805, 0.732, 0.3002]], "relaxed_in": "r²SCAN", "starting_structure": "a calculated one from the Alexandria database", "slab": {"atoms": 60, "thickness_A": 16.9, "surface_cell": {"a": 5.73, "b": 8.03, "gamma": 88.6}}}, "values": {"mean_surface_energy_J_per_m2": 1.38, "ionisation_energy_eV": [6.76, 6.6], "electron_affinity_eV": [1.85, 1.69], "ionisation_energy_hse06_eV": [7.47, 7.31], "electron_affinity_hse06_eV": [1.48, 1.32], "filled_surface_states_above_valence_top_eV": 0.59, "empty_surface_states_below_conduction_bottom_eV": 1.04, "mean_tensile_surface_stress_averaged_over_directions_N_per_m": 1.8, "outer_atoms_move_out_from_slab_middle_A": [{"O": -0.3}, {"O": -0.23}]}, "ground_state": {"method": "r²SCAN", "program": "dft", "energy_above_hull_meV_per_atom": 21, "magnetic_order": "none"}, "notes_on_the_results": {"notes": ["The cut breaks 8.7 Ca–O (2.33 to 2.51 Å), 4.3 Sn–O (2.04 to 2.10 Å) and 4.3 Zr–O (2.06 to 2.14 Å) bonds per nm², for the two new faces together.", "The remaining notes are on the crystal's structure and ground state.", "The crystal lies 21 meV per atom above another structure of this formula, one from our own calculations in space group P2_1/c."]}, "run_times": {"this_property": ["The learned potential PET-OMat, first guess at the structure, which DFT may not use (10 atoms): 7 s on 4 vCPUs (AMD EPYC).", "The learned potential PET-OMat, screening and relaxations of candidate slabs, 5 runs (at most 128 atoms): from 80 s (1 face) to 6.0 min (13 faces) on 16 vCPUs, summing to 13 min.", "r²SCAN single point, 26 runs: from 19 s (40 atoms, 6 k-points, cell with vacuum) to 15 min (100 atoms, 60 k-points, cell with vacuum) on 16 vCPUs, summing to 77 min.", "r²SCAN single point, 6 runs: from 12 s (10 atoms, 96 k-points) to 26 s (20 atoms, 54 k-points) on 4 vCPUs (Intel Xeon), summing to 95 s.", "r²SCAN relaxation in a fixed cell, 5 runs (cell with vacuum): from 32 s (40 atoms, 6 k-points, 7 steps) to 14 min (100 atoms, 28 k-points, 9 steps) on 16 vCPUs, summing to 20 min.", "HSE06 single point with band energies (10 atoms, 50 k-points, bands at 4 k-points): 15 s on 16 vCPUs (AMD EPYC).", "r²SCAN single point with band energies, 2 runs (10 atoms, bands at 1 k-point): 6 s (50 k-points) and 6 s (4×4×4 k-mesh) on 4 vCPUs (Intel Xeon).", "r²SCAN single point with band energies (60 atoms, 12 k-points, bands at 29 k-points, cell with vacuum): 1.9 min on 16 vCPUs (Intel Xeon).", "HSE06 single point, 2 runs (cell with vacuum): 89 s (40 atoms, 6 k-points) and 5.5 min (60 atoms, 12 k-points) on 16 vCPUs (Intel Xeon).", "Together these used 32 vCPU-hours.", "These runs were for 7 cuts of its faces together."]}}